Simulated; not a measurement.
{"formula": "Li4PbO4", "space_group": "Cmcm", "property": "surface energy and band edges", "of": {"face": "(1 1 1)", "termination": "O, with 3 Li at 0.45 Å beneath it as cut"}, "method": {"name": "r²SCAN on a slab, with HSE06 for the band edges that are marked so", "program": "dft", "known_error": "In our tests on ten faces, ionisation energies were on average 0.4 eV off in HSE06 and 0.8 in r²SCAN, and up to 1.1 and 1.7 too low (MgO), and seven faces' affinities 0.3 and 0.4 eV off on average, and up to 0.9 and 1.2; the surface energy is untested."}, "notes": ["The band edges are the crystal's own, and leave out the face's states in the gap.", "The cut breaks 21.4 Li–O (1.93 to 1.97 Å) bonds per nm², for the two new faces together.", "The slab is bare and stoichiometric. A learned potential (PET-OMat) chose its cut and starting positions, from which r²SCAN relaxed it, with its middle held. A reconstruction may have been missed.", "The remaining notes are on the crystal's structure and ground state.", "The gap in r²SCAN is typically 20 to 30% too narrow, by our tests."], "structure": {"cell": {"a": 8.325, "b": 7.177, "c": 6.54}, "sites": [["Li", "8e", 0.1537, 0, 0], ["Li", "8g", 0.146, 0.2569, 0.25], ["Pb", "4c", 0, 0.6434, 0.25], ["O", "8f", 0, 0.2071, 0.0219], ["O", "8g", 0.2245, 0.5155, 0.25]], "relaxed_in": "r²SCAN", "starting_structure": "a measured one from the Crystallography Open Database", "slab": {"atoms": 90, "thickness_A": 20.9, "surface_cell": {"a": 5.5, "b": 8.54, "gamma": 84.6}}}, "values": {"surface_energy_J_per_m2": 1.0, "ionisation_energy_eV": 6.21, "electron_affinity_eV": 4.26, "ionisation_energy_hse06_eV": 6.96, "electron_affinity_hse06_eV": 3.96, "gap_at_face_eV": 1.7, "filled_surface_states_above_valence_top_eV": 0.25, "tensile_surface_stress_averaged_over_directions_N_per_m": -0.5, "outer_atoms_move_out_from_slab_middle_A": {"O": 0.01}}, "ground_state": {"method": "r²SCAN", "program": "dft", "energy_above_hull_meV_per_atom": 0, "magnetic_order": "none"}, "notes_on_the_results": {"notes": ["The values leave out spin–orbit coupling, which takes the crystal's gap from 1.95 to 1.96 eV, and can move both band edges."]}, "run_times": {"this_property": ["The learned potential PET-OMat, first guess at the structure, which DFT may not use (18 atoms): 8 s on 4 vCPUs (AMD EPYC).", "The learned potential PET-OMat, screening and relaxations of candidate slabs, 3 runs (at most 128 atoms): from 2.5 min (1 face) to 6.7 min (13 faces) on 16 vCPUs (Intel Xeon), summing to 12 min.", "r²SCAN relaxation in a fixed cell, 6 runs (cell with vacuum): from 10 s (36 atoms, 9 k-points, 4 steps) to 44 s (108 atoms, 6 k-points, 7 steps) on 16 vCPUs, summing to 2.3 min.", "r²SCAN single point, 8 runs (cell with vacuum): from 7 s (54 atoms, 6 k-points) to 36 s (108 atoms, 8 k-points) on 16 vCPUs (Intel Xeon), summing to 2.7 min.", "r²SCAN single point, 4 runs: from 11 s (18 atoms, 72 k-points) to 25 s (36 atoms, 6 k-points, cell with vacuum) on 4 vCPUs (Intel Xeon), summing to 65 s.", "r²SCAN single point with band energies, 3 runs (cell with vacuum): from 34 s (54 atoms, 16 k-points, bands at 22 k-points) to 63 s (108 atoms, 8 k-points, bands at 22 k-points) on 16 vCPUs (Intel Xeon), summing to 2.6 min.", "r²SCAN single point with band energies, 2 runs (18 atoms, bands at 1 k-point): 8 s (48 k-points) and 10 s (64 k-points) on 4 vCPUs (Intel Xeon).", "HSE06 single point (18 atoms, 64 k-points): 15 s on 16 vCPUs (AMD EPYC).", "HSE06 single point, 3 runs (cell with vacuum): from 32 s (36 atoms, 6 k-points) to 61 s (72 atoms, 3 k-points) on 16 vCPUs, summing to 2.2 min.", "Together these used 5.9 vCPU-hours.", "These runs were for 3 cuts of its faces together."]}}